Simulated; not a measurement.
{"property": "formation energy and charge levels of a defect in a 2D semiconductor or insulator", "host": "monolayer WSSe (Janus 2H)", "formula": "WSSe", "defect": "an interstitial of Se inside the layer", "symbol": "Se_i", "series": ["Interstitials in monolayer WSSe, with what is put in changing", "Monolayers with Se as an interstitial, with the host changing"], "method": "Plane-wave PAW DFT in our DFT code, on a free-standing monolayer that repeats only in its plane, with no symmetry and no vibrations. r²SCAN+rVV10 made 102 rough relaxations in a cell of 48 sites at one k-point, from different sites, remade bonds, random moves and net spins, and from the lowest neutral shapes among 120 relaxations in the learned potential PET-MAD and in another. r²SCAN+rVV10 relaxed the lowest few at each charge in the main cell of 108 sites at Γ, and HSE06, which has no dispersion here, relaxed the lowest few of those, and each charge's shape at the next. r²SCAN+rVV10 also tried HSE06's lowest. rev-vdW-DF2 relaxed only r²SCAN+rVV10's lowest, or failing that HSE06's. Each of these three functionals has its own lattice, which is held. Forces were brought under 0.025 eV/Å. The charges from −2 to +2 were tried. The screened hybrid is a single point on HSE06's structure. It is r²SCAN with a share of exact exchange that follows the sheet's calculated screening, from 7% at short range to 100% at long range. Spin–orbit coupling is only in the values that name it, which are single points with any moment along the normal. Each listed charge's lowest state in the main cell was tested by our DFT code's search for lower electronic states. A charged cell is corrected to a lone defect by our own form of the dielectric-slab correction (after Komsa and others, Phys. Rev. X 4, 031044), with r²SCAN+rVV10's static polarisabilities and the far atoms' potentials.", "lab_check_and_known_error": "This kind missed its lab check for levels, sites and ionisation energies, and passed it for the type of doping. The levels were measured by tunnelling in Mo and W dichalcogenides on substrates, while these sheets are free, and are themselves uncertain by 0.1 to 0.35 eV. With spin–orbit shifts added, HSE06's one-electron levels missed 21 measured depths by 0.30 eV on average (14% of the gap, against a mark of 10%), mostly by being shallower, and ordered 87% of clearly different pairs rightly. Its charge transition levels missed 12 by 0.29 eV (15%), the screened hybrid's by 0.27 (14%), and both ordered only 55% rightly. HSE06 had the measured type of doping in 24 of 26 cases, and the site, shape or spin in 10 of 14, some of them measured on thicker crystals, and two hosts' ionisation energies missed by 3% on average. Before doubtful measurements were set aside those were 25 of 29, 10 of 15 and, for three hosts, 6%. No formation energy was checked against a measurement. In r²SCAN+rVV10, and mostly in Mo and W dichalcogenides, a cell about twice as large moved formation energies and levels by 0.02 eV on average (under 1% of the mean energy or gap), though a shallow carrier's can move by 0.2. In that functional VASP repeated 49 formation energies to 0.02 eV on average (0.7% of their mean size), and 99 levels to under 0.01 eV (0.3% of the gap). In 59 cases from across this kind, a search with three times the starts found an HSE06 state that was over 0.1 eV lower (4% of a typical gap) at 10 of 195 charges, by up to 0.85 eV, though at none in a Mo or W dichalcogenide.", "definitions": "A defect counts as named while its guests stay near their sites and no other atom leaves its own by most of a bond. Other defects of the same atoms, such as swaps, weren't searched in full. Charge transition levels are thermodynamic, between the lowest shapes and spins found at each charge, and include the weakly screened energy of charging a sheet in vacuum. Of the band gaps, only the screened hybrid's and G₀W₀'s have that energy too, so a level just beyond another method's edge (a negative depth) can be inside a free sheet's gap. The screened hybrid's depths can be a few tenths of an eV too large, as its gap is mostly wider than G₀W₀'s and lacks spin–orbit coupling. A substrate or a dielectric would narrow the gap, and make donors and acceptors shallower. A carrier spreads over the cell if its mean weight on the outer half of the atoms is over 60% of that on all. A charge that is only such a carrier isn't counted, and a method that doesn't hold a charge has no value for its levels. A defect that is positive at mid-gap acts as a donor, and one that is negative as an acceptor, while a neutral one may still be a deep trap. There two charges are given where a level lies within 0.1 eV, and a neutral defect's spread carrier counts as given up. The screening length is 2π times the in-plane polarisability. One-electron levels are Kohn–Sham eigenvalues above that method's valence band, aligned by the far atoms with no charge correction. They're among the ten bands on either side of the last filled one, less those that spread over the cell. Without spin or spin–orbit coupling each holds two electrons. HSE06's solid reservoirs have r²SCAN+rVV10's cells, which are scaled to its own minimum unless they hold layers, chains or molecules. In a limit that is rich in one of the host's elements, the monolayer sets the other's, and no further compound is considered. A method in which the monolayer is unstable against its elements has no such limits. Heights count from the bent sheet, and nearest atoms are in Å from the defect's middle, with z along the normal. Moments are Hirshfeld's. A small v is a vacancy.", "notes": ["In HSE06 and r²SCAN+rVV10 neutral Se_i is metastable, since the same atoms are lower as another defect, which is described at the end. No barrier between them was calculated, and no other neutral value is of that form.", "Se_i(-1) has opposed moments in HSE06, which favours them, so it may be a broken-symmetry stand-in for the true spin state. Its largest moment is 0.6 μB there, and 0.5 in r²SCAN+rVV10.", "Se_i(-2) has opposed moments in HSE06, which favours them, so it may be a broken-symmetry stand-in for the true spin state. Its largest moment is 0.5 μB there, and 0.0 in r²SCAN+rVV10, where a search found a state only 7 meV lower, probably with moments.", "This interstitial is highly metastable, and pushes one of the host's atoms off its site at only some charges. Each form is the lowest that stayed inside the sheet, so its levels and its stable and mid-gap charges may join different centres, and depend on which forms count."], "host_values": {"vacuum": "Energies count from the mean of the two faces' vacuum levels. In HSE06 that of the S face, at positive z, lies 0.74 eV above the Se face's.", "lattice_constants_Å": {"HSE06": [3.222], "r²SCAN+rVV10": [3.234], "rev-vdW-DF2": [3.238]}, "bonds_in_HSE06_Å": {"W–S": [2.41], "W–Se": [2.52]}, "band_gap_eV": {"HSE06": 2.24, "screened hybrid": 2.76, "r²SCAN+rVV10": 1.85, "rev-vdW-DF2": 1.74, "r²SCAN+rVV10 with spin–orbit coupling": 1.58, "G₀W₀ from r²SCAN, on HSE06's structure": 2.54}, "valence_band_from_the_vacuum_eV": {"HSE06": -5.82, "screened hybrid": -6.12, "r²SCAN+rVV10": -5.67, "rev-vdW-DF2": -5.64, "r²SCAN+rVV10 with spin–orbit coupling": -5.43}, "static_screening_length_in_r²SCAN+rVV10_Å": 41.2, "formation_energy_eV_per_formula_unit": {"HSE06": -2.31, "r²SCAN+rVV10": -2.05, "rev-vdW-DF2": -1.95}}, "formation_energy_when_neutral_eV": {"caution": "Some of these results are doubtful; see the notes after them.", "from solid Se (P3_121)": {"HSE06": 7.06, "r²SCAN+rVV10": 6.91, "rev-vdW-DF2": 6.56}, "notes_on_the_results": {"caution": ["At the charge 0 the same atoms were 5.7 eV lower as another defect, in HSE06, which isn't counted."]}}, "energy_released_as_the_free_neutral_atom_joins_the_sheet_eV": {"HSE06": -4.69, "r²SCAN+rVV10": -4.21, "rev-vdW-DF2": -3.74}, "charge_with_the_Fermi_level_at_mid_gap": {"HSE06": "0", "screened hybrid": "0", "r²SCAN+rVV10": "0", "rev-vdW-DF2": "0"}, "charges_stable_within_the_gap": {"HSE06": [1, 0], "screened hybrid": [2, 1, 0, -1]}, "charge_transition_levels": [{"transition": "(+2/+1)", "caution": "Some of these results are doubtful; see the notes after them.", "from_the_vacuum_eV": {"HSE06": -5.85, "screened hybrid": -5.88, "r²SCAN+rVV10": -5.91, "rev-vdW-DF2": -5.97, "r²SCAN+rVV10 with spin–orbit coupling": -5.88}, "above_the_valence_band_eV": {"HSE06": -0.03, "screened hybrid": 0.24, "r²SCAN+rVV10": -0.24, "rev-vdW-DF2": -0.33, "r²SCAN+rVV10 with spin–orbit coupling": -0.45}, "below_the_conduction_band_eV": {"HSE06": 2.27, "screened hybrid": 2.53, "r²SCAN+rVV10": 2.09, "rev-vdW-DF2": 2.08, "r²SCAN+rVV10 with spin–orbit coupling": 2.03}, "notes_on_the_results": {"caution": ["At the charge +2 the same atoms were 3.4 eV lower as another defect, in r²SCAN+rVV10's rough search, which isn't counted. At the charge +1 the same atoms were 3.6 eV lower as another defect, in HSE06, which isn't counted."]}}, {"transition": "(+1/0)", "caution": "Some of these results are doubtful; see the notes after them.", "from_the_vacuum_eV": {"HSE06": -5.46, "screened hybrid": -5.44, "r²SCAN+rVV10": -5.38, "rev-vdW-DF2": -5.51, "r²SCAN+rVV10 with spin–orbit coupling": -5.32}, "above_the_valence_band_eV": {"HSE06": 0.36, "screened hybrid": 0.68, "r²SCAN+rVV10": 0.29, "rev-vdW-DF2": 0.13, "r²SCAN+rVV10 with spin–orbit coupling": 0.11}, "below_the_conduction_band_eV": {"HSE06": 1.88, "screened hybrid": 2.09, "r²SCAN+rVV10": 1.56, "rev-vdW-DF2": 1.61, "r²SCAN+rVV10 with spin–orbit coupling": 1.47}, "notes_on_the_results": {"caution": ["At the charge +1 the same atoms were 3.6 eV lower as another defect, in HSE06, which isn't counted. At the charge 0 the same atoms were 5.7 eV lower as another defect, in HSE06, which isn't counted."]}}, {"transition": "(0/-1)", "caution": "Some of these results are doubtful; see the notes after them.", "from_the_vacuum_eV": {"HSE06": -3.5, "screened hybrid": -3.53, "r²SCAN+rVV10": -3.6, "rev-vdW-DF2": -3.66, "r²SCAN+rVV10 with spin–orbit coupling": -3.62}, "above_the_valence_band_eV": {"HSE06": 2.32, "screened hybrid": 2.58, "r²SCAN+rVV10": 2.07, "rev-vdW-DF2": 1.98, "r²SCAN+rVV10 with spin–orbit coupling": 1.8}, "below_the_conduction_band_eV": {"HSE06": -0.08, "screened hybrid": 0.18, "r²SCAN+rVV10": -0.22, "rev-vdW-DF2": -0.23, "r²SCAN+rVV10 with spin–orbit coupling": -0.23}, "notes_on_the_results": {"caution": ["At the charge 0 the same atoms were 5.7 eV lower as another defect, in HSE06, which isn't counted. At the charge -1 the same atoms were 3.6 eV lower as another defect, in HSE06, which isn't counted."]}}, {"transition": "(-1/-2)", "caution": "Some of these results are doubtful; see the notes after them.", "from_the_vacuum_eV": {"HSE06": -3.24, "screened hybrid": -3.28, "r²SCAN+rVV10": -3.31, "rev-vdW-DF2": -3.41, "r²SCAN+rVV10 with spin–orbit coupling": -3.3}, "above_the_valence_band_eV": {"HSE06": 2.57, "screened hybrid": 2.84, "r²SCAN+rVV10": 2.36, "rev-vdW-DF2": 2.23, "r²SCAN+rVV10 with spin–orbit coupling": 2.13}, "below_the_conduction_band_eV": {"HSE06": -0.33, "screened hybrid": -0.07, "r²SCAN+rVV10": -0.51, "rev-vdW-DF2": -0.49, "r²SCAN+rVV10 with spin–orbit coupling": -0.55}, "notes_on_the_results": {"caution": ["At the charge -1 the same atoms were 3.6 eV lower as another defect, in HSE06, which isn't counted. At the charge -2 the same atoms were 4.8 eV lower as another defect, in r²SCAN+rVV10's rough search, which isn't counted."]}}], "agreement_of_the_methods": "HSE06, r²SCAN+rVV10 and rev-vdW-DF2 agree on the sign of the formation energy from the elements, and span 0.50 eV, or 7% of the largest. HSE06, screened hybrid, r²SCAN+rVV10 and rev-vdW-DF2 agree on its charge at mid-gap. From the vacuum, the 4 functionals' (+2/+1) levels span 0.12 eV, or 5% of HSE06's gap. From the vacuum, the 4 functionals' (+1/0) levels span 0.13 eV, or 6% of HSE06's gap. From the vacuum, the 4 functionals' (0/-1) levels span 0.16 eV, or 7% of HSE06's gap. From the vacuum, the 4 functionals' (-1/-2) levels span 0.17 eV, or 8% of HSE06's gap.", "states": [{"charge": 2, "method": "HSE06", "net_spin_μB": 0, "structure": "One W lies 0.14 Å from the sheet's middle plane, in a hollow, with 3 S at 2.43 (×2) and 2.55 Å, 4 Se at 2.47, 2.51 (×2) and 2.68 Å and 4 W at 2.51 (×2) and 3.67 (×2) Å. One Se lies 0.15 Å along the normal and 1.01 Å sideways from a site of W, with 1 S at 2.23 Å, 3 W at 2.48 Å and 1 Se at 2.48 Å. From it, that site's other neighbours are 2 S at 3.16 Å and 2 Se at 3.24 Å.", "Bader_charges_e": ["W +1.23", "Se -0.15"], "one_electron_levels_in_the_gap_eV": {"HSE06": ["1.16: empty, 58% on W, 23% on Se, 19% on S", "1.72: empty, 62% on W, 22% on Se, 16% on S", "1.85: empty, 48% on W, 30% on Se, 22% on S", "1.93: empty, 70% on W, 16% on Se, 14% on S", "1.99: empty, 52% on W, 28% on Se, 20% on S", "2.24: empty, 57% on W, 27% on Se, 16% on S"], "r²SCAN+rVV10 with spin–orbit coupling": ["0.61 (×2): empty", "1.08 (×2): empty", "1.19 (×2): empty", "1.32 (×4): empty", "1.55 (×2): empty"]}, "charge_correction_eV": 3.03, "nearest_atoms": ["W -1.07 0.62 0.21", "Se 1.07 -0.62 0.30", "S 2.25 -1.30 2.06", "S -1.69 -1.17 1.73", "S 0.17 2.05 1.73", "W 1.95 -2.93 0.15", "W 3.51 -0.23 0.15", "Se 2.12 -1.23 -1.86", "W -3.38 -0.36 0.15", "W -1.38 3.11 0.15", "Se -1.56 -1.15 -1.51", "Se 0.21 1.92 -1.51", "S -2.92 1.68 1.61", "Se -2.90 1.67 -1.45", "W 1.84 2.85 0.17", "W -1.55 -3.02 0.17", "S 0.18 -3.83 1.64", "S 3.41 1.76 1.64", "Se 0.18 -3.79 -1.50", "Se 3.38 1.74 -1.50"]}, {"charge": 1, "method": "HSE06", "net_spin_μB": 1, "structure": "One W lies 0.15 Å from the sheet's middle plane, in a hollow, with 3 S at 2.43 (×2) and 2.56 Å, 4 Se at 2.47, 2.51 (×2) and 2.69 Å and 4 W at 2.51 (×2) and 3.66 (×2) Å. One Se lies 0.17 Å along the normal and 1.02 Å sideways from a site of W, with 1 S at 2.24 Å, 3 W at 2.47 Å and 1 Se at 2.51 Å. From it, that site's other neighbours are 2 S at 3.16 Å and 2 Se at 3.25 Å.", "largest_moments_μB": ["W 0.27", "W 0.27", "W 0.06"], "Bader_charges_e": ["W +1.23", "Se -0.15"], "one_electron_levels_in_the_gap_eV": {"HSE06": ["0.87: up, filled, 58% on W, 23% on Se, 18% on S", "1.54: up, empty, 62% on W, 22% on Se, 16% on S", "1.92: up, empty, 57% on W, 24% on Se, 19% on S", "1.97: up, empty, 58% on W, 24% on Se, 18% on S", "2.03: up, empty, 52% on W, 27% on Se, 20% on S", "1.44: down, empty, 59% on W, 22% on Se, 19% on S", "1.95: down, empty, 50% on W, 29% on Se, 21% on S", "2.02 (×2): down, empty, 63% on W, 21% on Se, 16% on S", "2.06: down, empty, 51% on W, 29% on Se, 20% on S"], "r²SCAN+rVV10 with spin–orbit coupling": ["0.57: filled", "0.85: empty", "1.05: empty", "1.27 (×2): empty", "1.34 (×2): empty", "1.39 (×3): empty"]}, "charge_correction_eV": 0.77, "nearest_atoms": ["W -1.07 0.62 0.22", "Se 1.07 -0.62 0.32", "S 2.27 -1.31 2.08", "S -1.70 -1.17 1.74", "S 0.16 2.06 1.74", "W 3.51 -0.23 0.16", "W 1.96 -2.92 0.16", "Se 2.13 -1.23 -1.88", "W -3.38 -0.36 0.16", "Se -1.57 -1.14 -1.50", "W -1.38 3.11 0.16", "Se 0.20 1.93 -1.50", "S -2.93 1.69 1.62", "Se -2.90 1.67 -1.44", "W 1.83 2.85 0.18", "W -1.55 -3.01 0.18", "S 3.41 1.74 1.64", "S 0.20 -3.82 1.64", "Se 3.37 1.73 -1.50", "Se 0.19 -3.78 -1.50"]}, {"charge": 0, "method": "HSE06", "net_spin_μB": 0, "structure": "One Se lies 1.36 Å from the sheet's middle plane, in a hollow, with 3 S at 2.43 Å and 3 W at 2.44 Å. The sheet bends by 0.4 Å across the cell.", "Bader_charges_e": ["Se -0.23"], "one_electron_levels_in_the_gap_eV": {"HSE06": ["0.22 (×2): filled, 47% on W, 27% on Se, 25% on S", "2.21: empty, 55% on W, 27% on Se, 18% on S"], "r²SCAN+rVV10 with spin–orbit coupling": ["0.02 (×2): filled", "0.17 (×2): filled", "1.54 (×2): empty"]}, "nearest_atoms": ["Se 0.00 0.00 1.71", "S 2.08 1.20 2.07", "S 0.00 -2.40 2.07", "S -2.08 1.21 2.07", "W -1.89 -1.09 0.63", "W 0.00 2.18 0.63", "W 1.89 -1.09 0.63", "Se 1.56 0.90 -1.01", "Se -1.56 0.90 -1.01", "Se 0.00 -1.80 -1.01"], "next_states_found": [{"higher_by_eV": {"HSE06": 0.59}, "net_spin_μB": 0, "structure": "One W lies 0.15 Å from the sheet's middle plane, in a hollow, with 3 S at 2.43 (×2) and 2.56 Å, 4 Se at 2.47, 2.51 (×2) and 2.70 Å and 4 W at 2.51 (×2) and 3.65 (×2) Å. One Se lies 0.18 Å along the normal and 1.02 Å sideways from a site of W, with 1 S at 2.25 Å, 3 W at 2.47 Å and 1 Se at 2.53 Å. From it, that site's other neighbours are 2 S at 3.16 Å and 2 Se at 3.26 Å."}]}, {"charge": -1, "method": "HSE06", "net_spin_μB": 1, "structure": "One W lies 0.34 Å along the normal and 1.28 Å sideways from a site of W, with 4 Se at 2.36, 2.54 (×2) and 3.10 Å, 3 S at 2.40 (×2) and 2.61 Å and 4 W at 2.58 (×2), 3.61 and 3.63 Å. From it, that site's other neighbours are 1 S at 4.19 Å and 1 Se at 4.24 Å. One Se lies 0.34 Å along the normal and 1.08 Å sideways from a site of W, with 1 S at 2.24 Å, 3 W at 2.36 and 2.47 (×2) Å and 1 Se at 2.60 Å. The sheet bends by 0.1 Å across the cell.", "largest_moments_μB": ["W 0.57", "W 0.56", "W -0.56", "S 0.08", "Se 0.08", "Se 0.06"], "Bader_charges_e": ["W +1.20", "Se -0.19"], "one_electron_levels_in_the_gap_eV": {"HSE06": ["0.69: up, filled, 52% on W, 27% on Se, 21% on S", "1.01: up, filled, 58% on W, 24% on Se, 18% on S", "2.08: up, empty, 61% on W, 21% on Se, 18% on S", "2.17: up, empty, 56% on W, 26% on Se, 18% on S", "0.04: down, filled, 63% on W, 24% on S, 13% on Se", "0.96: down, filled, 59% on W, 24% on Se, 18% on S", "1.98: down, empty, 40% on W, 36% on Se, 25% on S", "2.12: down, empty, 57% on W, 24% on Se, 19% on S", "2.20: down, empty, 57% on W, 25% on Se, 18% on S"], "r²SCAN+rVV10 with spin–orbit coupling": ["0.61: filled", "0.81: filled", "0.87: filled", "1.28: empty", "1.45 (×2): empty", "1.51 (×2): empty", "1.56: empty"]}, "charge_correction_eV": 0.75, "nearest_atoms": ["W -1.05 0.61 0.55", "Se 0.99 -0.57 0.54", "S 2.28 -1.33 2.21", "Se -1.63 -0.99 -1.33", "S 0.03 2.27 1.90", "S -1.96 -1.16 1.89", "Se 0.03 1.91 -1.34", "W 3.41 -0.20 0.24", "W 1.88 -2.86 0.24", "W -1.56 3.12 0.20", "W -3.47 -0.21 0.20", "Se 2.02 -1.17 -1.77", "S -3.09 1.78 1.66", "Se -3.12 1.80 -1.43", "W 1.67 2.96 0.25", "W -1.73 -2.94 0.25", "S 3.27 1.79 1.69", "S 0.08 -3.73 1.69", "Se 3.20 1.76 -1.41", "Se 0.08 -3.66 -1.42"], "next_states_found": [{"higher_by_eV": {"HSE06": 0.11}, "net_spin_μB": 1, "structure": "One W lies 0.37 Å along the normal and 1.17 Å sideways from a site of W, with 4 Se at 2.26, 2.55 (×2) and 3.25 Å, 3 S at 2.39 (×2) and 2.73 Å and 4 W at 2.64 (×2) and 3.53 (×2) Å. From it, that site's other neighbours are 1 Se at 4.12 Å. One S lies 0.60 Å outwards and 0.92 Å sideways from a site of S, with 1 Se at 2.35 Å and 2 W at 2.53 Å. One Se lies 0.47 Å along the normal and 1.09 Å sideways from a site of W, with 3 W at 2.26 and 2.47 (×2) Å, 1 S at 2.35 Å and 1 Se at 2.64 Å. Those two sites are 2.41 Å apart. The sheet bends by 0.2 Å across the cell."}, {"higher_by_eV": {"HSE06": 0.4}, "net_spin_μB": 3, "structure": "One Se lies 0.93 Å from the sheet's middle plane, in a hollow, with 3 W at 2.40 and 2.49 (×2) Å and 3 Se at 2.50 (×2) and 2.72 Å. Of the host's atoms, these have drawn apart: Se–W from 2.52 to 3.78 Å (×2). The sheet bends by 0.3 Å across the cell."}]}, {"charge": -2, "method": "HSE06", "net_spin_μB": 0, "structure": "One W lies 0.39 Å along the normal and 1.15 Å sideways from a site of W, with 4 Se at 2.25, 2.54 (×2) and 3.27 Å, 3 S at 2.38 (×2) and 2.76 Å and 4 W at 2.65 (×2) and 3.55 (×2) Å. From it, that site's other neighbours are 1 Se at 4.14 Å. One S lies 0.60 Å outwards and 0.94 Å sideways from a site of S, with 1 Se at 2.35 Å and 2 W at 2.53 Å. One Se lies 0.49 Å along the normal and 1.10 Å sideways from a site of W, with 3 W at 2.25 and 2.48 (×2) Å, 1 S at 2.35 Å and 1 Se at 2.68 Å. Those two sites are 2.41 Å apart. The sheet bends by 0.2 Å across the cell.", "largest_moments_μB": ["W 0.54", "W -0.54"], "Bader_charges_e": ["W +1.18", "S -0.57", "Se -0.30"], "one_electron_levels_in_the_gap_eV": {"HSE06": ["0.08: up, filled, 45% on W, 41% on Se, 14% on S", "0.13: up, filled, 57% on W, 27% on Se, 16% on S", "0.17: up, filled, 60% on W, 23% on S, 17% on Se", "0.28: up, filled, 59% on W, 23% on Se, 18% on S", "0.93: up, filled, 47% on W, 28% on S, 26% on Se", "1.12: up, filled, 53% on W, 27% on Se, 20% on S", "2.20: up, empty, 59% on W, 22% on Se, 19% on S", "0.08: down, filled, 45% on W, 41% on Se, 14% on S", "0.13: down, filled, 57% on W, 27% on Se, 16% on S", "0.17: down, filled, 60% on W, 23% on S, 17% on Se", "0.28: down, filled, 59% on W, 23% on Se, 18% on S", "0.93: down, filled, 47% on W, 28% on S, 26% on Se", "1.12: down, filled, 53% on W, 27% on Se, 20% on S", "2.20: down, empty, 59% on W, 22% on Se, 19% on S"], "r²SCAN+rVV10 with spin–orbit coupling": ["0.05 (×2): filled", "0.18 (×2): filled", "0.74 (×2): filled", "0.98 (×2): filled", "1.52 (×2): empty"]}, "charge_correction_eV": 3.06, "nearest_atoms": ["W -1.59 0.92 0.63", "S 1.83 -1.06 2.33", "Se 0.35 -0.20 0.73", "W 2.77 0.15 0.32", "W 1.25 -2.48 0.32", "Se -0.63 2.26 -1.31", "Se -2.27 -0.59 -1.31", "S -2.65 -0.77 1.93", "S -0.66 2.68 1.93", "W -4.11 0.20 0.22", "W -2.22 3.46 0.22", "Se 1.39 -0.80 -1.68", "S -3.81 2.20 1.66", "S 4.51 -0.70 1.70", "S 2.86 -3.56 1.70", "S 2.61 2.17 1.73", "S -0.57 -3.34 1.73", "Se -3.79 2.19 -1.43", "W 1.00 3.33 0.28", "W -2.38 -2.53 0.28", "W 4.38 -2.53 0.13", "Se 2.54 2.11 -1.36", "Se -0.56 -3.25 -1.36"], "next_states_found": [{"higher_by_eV": {"HSE06": 0.36}, "net_spin_μB": 2, "structure": "One Se lies 1.24 Å from the sheet's middle plane, in a hollow, with 3 W at 2.43 and 2.59 (×2) Å and 3 Se at 2.52 (×2) and 2.69 Å. Of the host's atoms, these have drawn together: Se–Se from 3.22 to 2.74 Å (×2). Of the host's atoms, these have drawn apart: Se–W from 2.52 to 3.76 Å (×2). The sheet bends by 0.3 Å across the cell."}]}], "lowest_neutral_shapes_of_the_search": [{"method": "r²SCAN+rVV10, roughly, in the small cell", "above_the_lowest_eV": 0.0, "net_spin_μB": 0, "structure": "One Se lies 1.35 Å from the sheet's middle plane, in a hollow, with 3 S at 2.40 (×2) and 2.42 Å and 3 W at 2.43 and 2.45 (×2) Å. The sheet bends by 0.2 Å across the cell."}, {"method": "r²SCAN+rVV10, roughly, in the small cell", "above_the_lowest_eV": 0.19, "net_spin_μB": 0, "structure": "One W lies 0.12 Å from the sheet's middle plane, in a hollow, with 3 S at 2.42 (×2) and 2.58 Å, 4 Se at 2.44, 2.51 (×2) and 2.70 Å and 4 W at 2.50 (×2) and 3.65 (×2) Å. One Se lies 0.13 Å along the normal and 0.99 Å sideways from a site of W, with 1 S at 2.28 Å, 3 W at 2.44 and 2.46 (×2) Å and 1 Se at 2.52 Å. From it, that site's other neighbours are 2 S at 3.10 and 3.13 Å and 2 Se at 3.20 and 3.23 Å. Of the host's atoms, these have drawn together: W–W from 3.23 to 2.88 Å."}, {"method": "r²SCAN+rVV10, roughly, in the small cell", "above_the_lowest_eV": 0.86, "net_spin_μB": 0, "structure": "One W lies 0.15 Å from the sheet's middle plane, in a hollow, with 3 S at 2.39, 2.50 and 2.58 Å, 4 Se at 2.42, 2.51, 2.54 and 2.71 Å and 4 W at 2.48, 2.51, 3.60 and 3.68 Å. One Se lies 0.20 Å along the normal and 1.22 Å sideways from a site of W, with 1 S at 2.24 Å, 4 W at 2.42 (×2), 2.56 and 3.35 Å and 2 Se at 2.73 and 2.78 Å. From it, that site's other neighbours are 2 S at 2.76 and 3.51 Å and 1 Se at 3.62 Å."}, {"method": "r²SCAN+rVV10, roughly, in the small cell", "above_the_lowest_eV": 1.49, "net_spin_μB": 0, "structure": "One Se lies 1.09 Å from the sheet's middle plane, in a hollow, with 3 W at 2.41 and 2.43 (×2) Å and 3 Se at 2.45 Å. The sheet bends by 0.2 Å across the cell."}], "the_same_neutral_atoms_as_another_defect": {"lower_by_eV": {"HSE06": 5.69, "r²SCAN+rVV10": 5.58}, "method": "HSE06", "net_spin_μB": 0, "structure": "One Se lies 2.07 Å beyond the sheet's outer plane of atoms, in line with a site of S along the normal, with 1 S at 2.11 Å."}, "run_times": ["r²SCAN+rVV10 single point in our DFT code (48 atoms): 16 s on 4 vCPUs (AMD EPYC).", "r²SCAN+rVV10 rough relaxations of the search, up to eight in turn, in our DFT code, 19 runs (49 atoms): 29 to 5,421 s each on 4 vCPUs (AMD EPYC, Intel Xeon).", "relaxations with a learned potential, and not DFT (49 atoms): 15 s on one shared H100.", "relaxations with the learned potential PET-MAD, and not DFT (49 atoms): 173 s on 16 vCPUs (AMD EPYC).", "r²SCAN+rVV10 single point in our DFT code, 7 runs (108 to 109 atoms): 33 to 125 s each on 16 vCPUs (AMD EPYC, Intel Xeon).", "r²SCAN+rVV10 relaxation in our DFT code, 12 runs (109 atoms): 42 to 426 s each on 16 vCPUs (AMD EPYC, Intel Xeon).", "HSE06 single point in our DFT code (108 atoms): 14 s on one H200.", "HSE06 relaxation in our DFT code, 11 runs (109 atoms): 11 to 48 s each on one H200.", "HSE06 relaxation in our DFT code, 5 runs (109 atoms): 283 to 428 s each on 16 vCPUs (AMD EPYC, Intel Xeon).", "r²SCAN+rVV10 search for a lower electronic state in our DFT code, 6 runs (109 atoms): 239 to 593 s each on 16 vCPUs (AMD EPYC, Intel Xeon).", "HSE06 search for a lower electronic state in our DFT code, 5 runs (109 atoms): 34 to 40 s each on one H200.", "screened hybrid single point in our DFT code (108 atoms): 34 s on one H200.", "screened hybrid single point with a search for a lower electronic state in our DFT code, 4 runs (109 atoms): 33 to 89 s each on one H200.", "rev-vdW-DF2 single point in our DFT code (108 atoms): 26 s on 16 vCPUs (AMD EPYC).", "rev-vdW-DF2 relaxation with a search for a lower electronic state in our DFT code, 5 runs (109 atoms): 55 to 558 s each on 16 vCPUs (AMD EPYC, Intel Xeon).", "r²SCAN+rVV10 spin–orbit single point in our DFT code (108 atoms): 15 s on one H200.", "r²SCAN+rVV10 spin–orbit single point with a search for a lower electronic state in our DFT code, 4 runs (109 atoms): 15 to 35 s each on one H200.", "HSE06 search for a lower electronic state in our DFT code (109 atoms): 1,874 s on 32 vCPUs (Intel Xeon).", "screened hybrid single point with a search for a lower electronic state in our DFT code (109 atoms): 5,838 s on 32 vCPUs (Intel Xeon).", "r²SCAN+rVV10 spin–orbit single point with a search for a lower electronic state in our DFT code (109 atoms): 488 s on 32 vCPUs (AMD EPYC)."]}